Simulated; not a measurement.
{"formula": "Cs4Pu3O10", "space_group": "P-1", "property": "magnetic ground state among collinear orders", "method": {"name": "r²SCAN+U (U = 1 eV on Pu)", "program": "dft", "known_error": "Our tests don't give its error for the magnetic order of a compound of Np or Pu, and it can choose the wrong order, or give one to a crystal that really has none."}, "notes": ["The moments are spins alone, and a site's is that within a sphere whose radius is about 0.4 of its atom's shortest bond.", "A label such as Pu1 counts that element's sites, in the structure's order.", "The values with spin–orbit coupling rest on a further run, with no atom moved and the spins started along c. All the others leave it out. A small change in an actinide's spin doesn't show that the coupling matters little.", "The crystal's structure is within 0.1 Å of space group Cmce.", "The moments on plutonium are the spins alone, without the orbital moment, which opposes the spin and is usually as large or larger. The real moments on plutonium, and their order, may be quite different, or they may vanish.", "The ground state's band edges weren't searched for again with spin–orbit coupling, so its gap with that may be too wide. The ground state's two gaps alone don't show whether spin–orbit coupling has inverted the bands.", "With spin–orbit coupling a gap in r²SCAN+U is usually too narrow, unless the bands are inverted, so it needn't be nearer the real one than the gap without."], "caution": "Some of these results are doubtful; see the notes after them.", "values": {"magnetic_order": "ferromagnetic", "kind_of_order_is_decided_in_this_method": false, "net_moment_μB_per_formula_unit": 8.0, "magnetisation_T": 0.29, "site_moments_μB": {"Pu1": 3.5, "Pu2": 3.5, "Pu3": 1.94, "Pu4": 1.94, "O6": -0.09, "O5": -0.09, "O1": -0.11, "O9": -0.11, "O2": -0.12, "O10": -0.12, "O4": -0.09, "O3": -0.09, "O7": -0.1, "O8": -0.09}, "with_spin_orbit": {"sizes_of_spin_moments_μB": {"Pu": {"from": 1.8, "to": 3.32}}, "net_spin_moment_μB_per_formula_unit": 7.64}, "without_it_on_the_same_k_points": {"sizes_of_spin_moments_μB": {"Pu": {"from": 1.94, "to": 3.5}}, "net_spin_moment_μB_per_formula_unit": 8.0}, "list_of_orders_from_another_structure_or_filling": [{"order": "spins opposed in all of the Pu–Pu pairs at 4.39 Å, none at 4.44 Å and none at 8.05 Å", "energy_meV_per_magnetic_atom": -17.9}, {"order": "spins opposed in all of the Pu–Pu pairs at 4.39 Å, none at 4.44 Å and all at 8.05 Å", "energy_meV_per_magnetic_atom": -17.5}, {"order": "spins opposed in half of the Pu–Pu pairs at 4.39 Å, none at 4.44 Å and all at 8.05 Å", "energy_meV_per_magnetic_atom": -10.6}, {"order": "spins opposed in half of the Pu–Pu pairs at 4.39 Å, none at 4.44 Å and none at 8.05 Å", "energy_meV_per_magnetic_atom": -8.5}, {"order": "spins opposed in all of the Pu–Pu pairs at 4.39 Å, all at 4.44 Å and all at 8.05 Å", "energy_meV_per_magnetic_atom": -8.1}, {"order": "parallel spins", "energy_meV_per_magnetic_atom": 0}]}, "structure": {"cell": {"a": 6.227, "b": 6.228, "c": 16.605, "alpha": 100.67, "beta": 90.09, "gamma": 90}, "sites": [["Cs", "2i", 0.0003, 0.4321, 0.8638], ["Cs", "2i", 0.0009, 0.2934, 0.5874], ["Cs", "2i", 0.4992, 0.0679, 0.1362], ["Cs", "2i", 0.4998, 0.7935, 0.5874], ["Pu", "1a", 0, 0, 0], ["Pu", "1e", 0.5, 0.5, 0], ["Pu", "2i", 0.0012, 0.8636, 0.7279], ["Pu", "2i", 0.4993, 0.6361, 0.272], ["O", "2i", 0, 0.0752, 0.1532], ["O", "2i", 0.0016, 0.8037, 0.6117], ["O", "2i", 0.2312, 0.9045, 0.2746], ["O", "2i", 0.2331, 0.6275, 0.7242], ["O", "2i", 0.2407, 0.2421, 0.0005], ["O", "2i", 0.2592, 0.7414, 0.9991], ["O", "2i", 0.2671, 0.4043, 0.2746], ["O", "2i", 0.2687, 0.1279, 0.7244], ["O", "2i", 0.4974, 0.5739, 0.153], ["O", "2i", 0.4992, 0.3033, 0.6117]], "relaxed_in": "r²SCAN+U (U = 1 eV on Pu)", "starting_structure": "a guess, made by putting other elements into a known structure and scaling its cell"}, "ground_state": {"method": "r²SCAN+U", "program": "dft", "energy_above_hull_meV_per_atom": 82}, "notes_on_the_results": {"notes": ["By their coarse meshes of k-points, the list's energies can be several meV off.", "The runs in the list of orders had another structure, spin state or filling of the orbitals than the ground state, so their energies don't measure the coupling of its spins.", "The crystal's relaxation began in space group I4/mmm with 17 atoms in the primitive cell, and didn't keep that symmetry.", "The magnetic order is undecided, since the lowest states are too close to rank with confidence. One of them has opposed spins and no net moment, and the values are for another. The pairs that O bridges at over 140° are Pu–O–Pu at 4.40 Å (177 to 179°) and 4.44 Å (179°).", "This is the lowest state found from 13 collinear starts. The list's distances and energies, per Pu, are from rougher runs with fewer k-points, on the structure to which parallel spins first relaxed. With the two compared states relaxed and with the full k-points, the best other state lies 0.7 meV per Pu higher. The gap depends on the order: in r²SCAN+U and on the same k-points, another state, with opposed spins and no net moment, has a gap that is 0.33 eV wider. The list leaves out further states, from −7.9 up.", "Parallel spins gain 58 meV per Pu by a distortion that changes the crystal's symmetry, to which an opposed order led, and the comparison allows for that. Much of that gain may come from another filling of the f orbitals, and not from the atoms' moves.", "The electrons with a U may settle in several states, and this is the lowest that a search found in this cell. The orbitals with a U have less symmetry than the starting structure, and the atoms were free to follow. An order of f orbitals can distort a crystal far more here than it really does. A run that starts from free atoms' orbitals, with high parallel spins, ends instead in a metal. That lies 14 meV per atom above the lowest state that a search of the orbitals finds, with both on a starting guess that a learned potential had relaxed and DFT hadn't."]}}